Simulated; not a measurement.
{"formula": "CsCuRuF6", "space_group": "C2/c", "property": "altermagnetism and spin splitting", "method": {"name": "r²SCAN", "program": "dft", "known_error": "Its classing of a given order agreed with a second analysis for all 137 antiferromagnets in our tests, and r²SCAN overstated the largest splitting by 40% in the one metal that we set against photoemission (Yang et al., arXiv:2405.12575)."}, "notes": ["These values belong to the calculated collinear order, which may well not be the real one, and another order would have others.", "In the calculated order, spins are opposed in all of the Cu–Cu pairs at 3.57 Å and in none of the Cu–Ru pairs at 3.70 Å. The real crystal's pattern can be another.", "The remaining notes are on the crystal's structure and ground state.", "r²SCAN can choose the wrong magnetic order, or give one to a crystal that really has none."], "caution": "The crystal's structure or ground state is in some doubt; see the notes after the results.", "values": {"is_altermagnet": true, "largest_spin_moment_within_a_sphere_μB": 0.69, "wave_type": "d", "mean_splitting_in_the_top_1_eV_of_filled_states_eV": 0.045, "mean_splitting_in_the_bottom_1_eV_of_empty_states_eV": 0.016, "largest_splitting_in_those_filled_states_eV": 0.33, "is_clearly_below_other_sorts_of_order": false, "best_other_order_less_best_altermagnet_meV_per_magnetic_atom": 0.9}, "structure": {"cell": {"a": 10.279, "b": 10.669, "c": 7.148, "beta": 132.78}, "sites": [["Cs", "4e", 0, 0.3647, 0.25], ["Cu", "4a", 0, 0, 0], ["Ru", "4c", 0.25, 0.25, 0], ["F", "4e", 0, 0.0593, 0.25], ["F", "4e", 0, 0.6773, 0.25], ["F", "8f", 0.2017, 0.1198, 0.1415], ["F", "8f", 0.2051, 0.1364, 0.7458]], "relaxed_in": "r²SCAN", "starting_structure": "a calculated one from the Alexandria database"}, "ground_state": {"method": "r²SCAN", "program": "dft", "energy_above_hull_meV_per_atom": 26, "magnetic_order": "antiferromagnetic"}, "notes_on_the_results": {"notes": ["It is an altermagnet, of d-wave type. No translation or inversion takes one spin's atoms to the other's, but a twofold rotation does. So the two spins' bands are split, with a sign that changes across two surfaces through Γ. Of the orders that were searched, the best that isn't an altermagnet lies within 1 meV per Cu or Ru atom of it, which is too close to rank. That compares the best order of each sort on the structure and k-points of the search's rougher runs, and so leaves out what each gains by relaxing. An order that alternates from cell to cell is no altermagnet. For each of the 5 distinct ways to double the cell, the one that is most like this order was also run, with no atom moved from this order's own relaxed structure. The lowest of those, which alternates across the (110) planes, lies 3 meV per Cu or Ru atom higher. The energy that is given for the best other order counts the lowest of the doubled cells too.", "The splittings leave out spin–orbit coupling, and are between each band and the same band of the other spin at its k-point. A mean splitting is over a mesh of 251 k-points that is skewed to keep off the planes where symmetry allows no splitting. The largest splitting found in the top 1 eV of the filled states is 0.33 eV, between −1.17 and −0.84 eV from the valence top, at the zone-boundary point k = (0.5, 0.5, −0.5). Bands are paired in order of energy, which understates a splitting where they cross. Here k is in the reciprocal axes of the conventional cell.", "Its class and wave type belong to the distorted crystal, and can be others in space group Imma, with which the relaxation began.", "The remaining notes are on the crystal's structure and ground state.", "The crystal's relaxation began in space group Imma with 18 atoms in the primitive cell, and didn't keep that symmetry.", "Without a U, the gap in r²SCAN of a compound with moments on an open d shell can be several times too narrow.", "The ground state leaves out spin–orbit coupling, which is strong on Ru, and can change or remove the moments, and with them the order and any gap."]}, "run_times": {"this_property": ["r²SCAN single point with band energies (18 atoms, 144 k-points, bands at 125 k-points, spin-polarised): 94 s on 16 vCPUs (Intel Xeon).", "r²SCAN single point, 6 runs (spin-polarised): from 32 s to 84 s (both of those: 36 atoms, 32 k-points) on 16 vCPUs (Intel Xeon), summing to 4.9 min.", "Together these used 1.7 vCPU-hours."]}}